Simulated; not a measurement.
{"formula": "Rb2LiNp3S8", "space_group": "P1", "property": "magnetic ground state among collinear orders", "method": {"name": "r²SCAN+rVV10", "program": "dft", "known_error": "On compounds of Ce, Yb and the actinides in our tests, it told rightly whether a magnet has a net moment or is an antiferromagnet in 29 of 41, and gave moments to 30 of 43 that have no magnetic order."}, "notes": ["The moments are spins alone, and a site's is that within a sphere whose radius is about 0.4 of its atom's shortest bond.", "A label such as Np3 counts that element's sites, in the structure's order.", "The values with spin–orbit coupling rest on a further run, with no atom moved and the spins started along c. All the others leave it out. A small change in an actinide's spin doesn't show that the coupling matters little.", "A partly filled 5f shell has several states in r²SCAN, and a calculation can end in one that is up to 0.1 eV per atom above the lowest, with another gap and another ranking of the magnetic orders. An order of the 5f electrons can distort a crystal far more here than it really does: in our tests it strained a cubic one by 3.5%.", "The moments on neptunium are the spins alone, without the orbital moment, which opposes the spin and is usually as large or larger. The real moments on neptunium, and their order, may be quite different, or they may vanish.", "r²SCAN puts the filled 5f levels of neptunium too high and the empty ones too low, so the real gap may be much wider than r²SCAN's."], "caution": "Some of these results are doubtful; see the notes after them.", "values": {"magnetic_order": "ferromagnetic", "kind_of_order_is_decided_in_this_method": false, "net_moment_μB_per_formula_unit": 8.0, "magnetisation_T": 0.22, "site_moments_μB": {"Np3": 2.89, "Np1": 2.9, "Np2": 2.47, "S8": -0.08, "S5": -0.09, "S1": -0.12, "S6": -0.14, "S2": -0.1, "S4": -0.12, "S7": -0.16, "S3": -0.1}, "with_spin_orbit": {"sizes_of_spin_moments_μB": {"Np": {"from": 2.27, "to": 2.74}, "S": 0.1}, "net_spin_moment_μB_per_formula_unit": 7.62}, "without_it_on_the_same_k_points": {"sizes_of_spin_moments_μB": {"Np": {"from": 2.47, "to": 2.9}, "S": 0.11}, "net_spin_moment_μB_per_formula_unit": 8.0}}, "structure": {"cell": {"a": 7.918, "b": 7.935, "c": 8.073, "alpha": 89.89, "beta": 75.87, "gamma": 60.13}, "sites": [["Rb", "1a", 0, 0, 0], ["Rb", "1a", 0.3159, 0.3434, 0.0037], ["Li", "1a", 0.1501, 0.4237, 0.5115], ["Np", "1a", 0.1657, 0.9172, 0.4884], ["Np", "1a", 0.6608, 0.4213, 0.4959], ["Np", "1a", 0.6608, 0.9169, 0.4963], ["S", "1a", 0.0424, 0.2246, 0.3148], ["S", "1a", 0.05, 0.7282, 0.3159], ["S", "1a", 0.2714, 0.108, 0.6741], ["S", "1a", 0.279, 0.6185, 0.6753], ["S", "1a", 0.5609, 0.7171, 0.3064], ["S", "1a", 0.5692, 0.2226, 0.3166], ["S", "1a", 0.7488, 0.6164, 0.6757], ["S", "1a", 0.7664, 0.1181, 0.6831]], "relaxed_in": "r²SCAN+rVV10", "starting_structure": "a calculated one from the Alexandria database"}, "ground_state": {"method": "r²SCAN+rVV10", "program": "dft", "energy_above_hull_meV_per_atom": 89}, "notes_on_the_results": {"notes": ["By their coarse meshes of k-points, the list's energies can be several meV off.", "The runs in the list of orders had another structure, spin state or filling of the orbitals than the ground state, so their energies don't measure the coupling of its spins.", "The crystal's relaxation began in space group R3m with 14 atoms in the primitive cell, and didn't keep that symmetry.", "The magnetic order is undecided, since an order that lay near or below parallel spins in rougher runs has no final run on this structure. The values are for the lowest that has one.", "This is the lowest state found from 16 collinear starts. The list's distances and energies, per Np, are from rougher runs with fewer k-points, on one structure from earlier in the search, far from the final one. With the two compared states relaxed and with the full k-points, the best other state (spins opposed in 2/3 of the pairs at 3.95 Å, none at 3.98 Å and 2/3 at 8.41 Å) lies 20 meV per Np higher. The list leaves out further states, from +12.6 up.", "Parallel spins gain 143 meV per Np by a distortion that changes the crystal's symmetry, to which an opposed order led. Much of that gain may come from another filling of the f orbitals, and not from the atoms' moves.", "Another order, which lay 0.4 meV per Np below parallel spins in the rougher runs, has no final run on this state's structure. So their lead may be smaller."]}}